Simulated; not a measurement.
{"formula": "Na3BiSc2Te6", "space_group": "C2/m", "property": "orbital make-up of the electronic states", "method": {"name": "r²SCAN+rVV10, with Löwdin's projections of the states", "program": "our DFT code", "known_error": "In our tests on 61 crystals, our DFT code and VASP agreed within 0.05 eV on a centre and 1 point on a share nine times in ten, but another choice of orbitals often changes a share by 10 to 60% of itself, and typically moves a centre by 0.1 eV, or by 0.3 for an early metal's d and 0.7 for a metal's p."}, "notes": ["Our DFT code projects the states on free atoms' orbitals, made orthogonal by Löwdin's method, and our own script averages over energy, so counts and shares are approximate.", "A shell's centre is the mean energy of the middle 80% of its filled states, over all its element's atoms, and its marks are the means around their 10% and 90% points. Its count includes its share of the bonds, so a formally empty shell has one too.", "Energies are from the valence-band top, and states are counted down to −17 eV. A shell may have gaps between its marks, so its centre is a mean and needn't be a level. Weight in a distant band can pull a mark far out, and the centre too.", "The shares of the highest filled and the lowest empty state are means over any states that are degenerate with them. Those within 0.3 eV can differ, since a flatter band nearby can outweigh that state.", "The rest of the states lies in shells that aren't named, such as most elements' outer s, or in no orbital, as between the atoms. Most metals' empty p shells aren't projected on, so their neighbours' counts and shares take in part of that weight.", "The d shell of Sc is wide enough to take in part of the neighbours' states, so its weight in the filled states can be too high.", "These states are calculated without spin–orbit coupling, which would split Bi 6p and Te 5p.", "The remaining notes are on the crystal's structure and ground state.", "Without spin–orbit coupling, the gap in r²SCAN+rVV10 of a compound of Pb, Bi or Po can be far wider than the real one, as it is in PbTe and Bi₂Te₃.", "With spin–orbit coupling a gap in r²SCAN+rVV10 is usually too narrow, so it needn't be nearer the real one than the gap without."], "values": {"filled_shells": {"Bi 6s": {"electrons_per_atom": 2.0, "centre_eV": -10.45, "lower_mark_eV": -12.2, "upper_mark_eV": -3.8}, "Bi 6p": {"electrons_per_atom": 2.5, "centre_eV": null, "lower_mark_eV": null, "upper_mark_eV": -1.7}, "Sc 3d": {"electrons_per_atom": 1.6, "centre_eV": -1.84, "lower_mark_eV": null, "upper_mark_eV": -0.8}, "Te 5s": {"electrons_per_atom": 1.8, "centre_eV": -10.29, "lower_mark_eV": -11.1, "upper_mark_eV": -8.7}, "Te 5p": {"electrons_per_atom": 4.8, "centre_eV": -1.82, "lower_mark_eV": -3.5, "upper_mark_eV": -0.5}}, "shares_within_0.3_eV_of_the_valence_band_top_percent": {"Te 5p": 89, "Sc 3d": 4, "Bi 6s": 3, "Bi 6p": 1, "the rest": 2}, "shares_within_0.3_eV_of_the_conduction_band_bottom_percent": {"Sc 3d": 82, "Te 5p": 5, "Bi 6p": 4, "Te 5s": 1, "the rest": 8}, "shares_of_the_highest_filled_state_percent": {"Te 5p": 91, "Bi 6s": 3, "Sc 3d": 3, "Bi 6p": 1, "the rest": 2}, "shares_of_the_lowest_empty_state_percent": {"Sc 3d": 79, "Te 5p": 5, "Te 5s": 1, "the rest": 15}}, "structure": {"cell": {"a": 7.467, "b": 12.938, "c": 7.811, "beta": 108.64}, "sites": [["Na", "2a", 0, 0, 0], ["Na", "4g", 0, 0.3416, 0], ["Bi", "2d", 0, 0.5, 0.5], ["Sc", "4h", 0, 0.1681, 0.5], ["Te", "4i", 0.2261, 0, 0.7254], ["Te", "8j", 0.2491, 0.1742, 0.2717]], "relaxed_in": "r²SCAN+rVV10", "starting_structure": "a calculated one from the Alexandria database"}, "ground_state": {"method": "r²SCAN+rVV10", "program": "our DFT code", "energy_above_hull_meV_per_atom": 9, "magnetic_order": "none"}, "notes_on_the_results": {"notes": ["Part of Bi 6p lies far down, among the s bands, which pull its lower mark down to −9.5 eV, and can pull its centre too, which comes out at −3.71 eV, so neither is given as a value.", "Part of Sc 3d lies far down, among the s bands, which pull its lower mark down to −6.4 eV, so that isn't given as a value."]}, "run_times": {"this_property": ["Our DFT code, r²SCAN+rVV10 single point with density of states (12 atoms, 4×4×4 k-mesh, 648-point k-mesh for the density of states): 31 s on 16 vCPUs (AMD EPYC)."]}}